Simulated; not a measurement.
{"formula": "CaMg6In2", "space_group": "P4/mmm", "property": "optical response and colour of a metal", "method": {"name": "r²SCAN", "program": "dft", "known_error": "In our tests on 21 metals, its reflectance near 633 nm missed the measured one by 4 percentage points in the median, but by 19 to 28 in copper, TiN and AuAl₂, and in an earlier test by 38 in VN."}, "notes": ["The spectrum is that of independent particles, without local fields or spin–orbit coupling. The free electrons' damping isn't calculated, but taken as 0.1 eV. The transitions between bands are smeared by 0.1 eV, and their lifetimes, which would smooth peaks and dips, are left out.", "A reflectance is a flat surface's at normal incidence, and the colour is that of its mirror reflection in daylight. They and ε are means over polarisations. The film is free-standing and has that mean ε, and the sunlight is AM1.5G. The sphere is far smaller than the wavelength, and a value for a range is a mean over photon energy.", "The lowest plasmon is taken as the first energy at which ε₁ rises through zero with an ε₂ under 2, or under 5 if that zero is sharp. The strongest peak of energy loss can lie far higher. Over 8 eV ε₁ often grazes zero, so the plasmon can be many eV wide, and another zero could have counted. Its energy hasn't been tested against measurement."], "values": {"unscreened_plasma_energy_of_free_electrons_eV": 5.39, "least_unscreened_plasma_energy_over_polarisations_eV": 4.4, "polarisation_of_plasmon_and_onset": "across c", "lowest_plasmon_eV": 11.14, "interband_onset_eV": null, "reflectance_percent": {"450 nm": 78, "550 nm": 76, "633 nm": 79, "650 nm": 78}, "permittivity_at_633_nm": {"ε1": -24, "ε2": 19}, "interband_ε2": {"0.5 eV": 75, "0.75 eV": 67, "1 eV": 52, "1.25 eV": 37, "1.5 eV": 35, "2 eV": 18, "3 eV": 5.6, "5 eV": 2.0}, "plasmonic_quality_−ε1/ε2_at_633_nm": 1.2, "colour_CIELAB": {"L*": 90, "a*": 2, "b*": 0, "C*": 2}, "sunlight_absorbed_by_an_opaque_piece_percent": 23, "daylight_through_a_10_nm_film_percent": 22, "width_of_hyperbolic_range_eV": 0.0, "absorption_of_a_small_sphere_in_water_um2_per_um3": {"400 to 700 nm": 11, "700 to 1350 nm": 3.0}, "mean_interband_ε2_from_800_to_2500_nm": 53}, "structure": {"cell": {"a": 4.538, "c": 10.892}, "sites": [["Ca", "1a", 0, 0, 0], ["Mg", "1b", 0, 0, 0.5], ["Mg", "1d", 0.5, 0.5, 0.5], ["Mg", "4i", 0, 0.5, 0.2951], ["In", "2h", 0.5, 0.5, 0.1285]], "relaxed_in": "r²SCAN", "starting_structure": "a calculated one from the Alexandria database"}, "ground_state": {"method": "r²SCAN", "program": "dft", "energy_above_hull_meV_per_atom": 37, "magnetic_order": "none"}, "notes_on_the_results": {"notes": ["The free electrons' plasma energy is 5.39 eV (5.8 across c and 4.4 along c). The plasmon is given for light polarised across c, where the crystal conducts best. With the transitions between bands, the lowest plasmon lies at 11.14 eV, where that polarisation's ε₁ rises through zero and ε₂, with the free electrons' part, is 0.11.", "For light polarised across c, the ε₂ of the transitions between bands is already over 1 at 0.3 eV, the lowest energy that is looked at, so no onset is given. A clear window, in which it stays under 1 just above the plasmon, is looked for only where the plasmon lies under 5 eV.", "At 633 nm, depending on the polarisation, it reflects 77% across c and 82% along c, a contrast of 4 points by the unrounded values.", "The absorption of a small sphere of it in water has no strong, clear peak between 0.5 and 5 eV, but rises to 254 μm² per μm³ by 5 eV. The sphere's plasmon needs ε₁ near −3.5 and a small ε₂.", "From 0.42 eV to 0.55 eV, ε₁ is negative for one polarisation and positive for another. But to count as hyperbolic it has to be larger in size than ε₂ in both, and no such range is 0.05 eV wide. Within that stretch it comes nearest at 0.48 eV, where ε is −114 + 71i across c and 13 + 155i along c."]}, "run_times": {"this_property": ["r²SCAN single point with independent-particle optics (9 atoms, 256 k-points, 128-point k-mesh for the optics, 118 bands, k·p interpolation between the k-points): 78 s on 4 vCPUs (AMD EPYC)."]}}